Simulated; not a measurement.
{"formula": "SrRh2Sn2", "space_group": "P4/nmm", "property": "optical response and colour of a metal", "method": {"name": "r²SCAN", "program": "dft", "known_error": "In our tests on 21 metals, its reflectance near 633 nm missed the measured one by 4 percentage points in the median, but by 19 to 28 in copper, TiN and AuAl₂, and in an earlier test by 38 in VN."}, "notes": ["The spectrum is that of independent particles, without local fields or spin–orbit coupling. The free electrons' damping isn't calculated, but taken as 0.1 eV. The transitions between bands are smeared by 0.1 eV, and their lifetimes, which would smooth peaks and dips, are left out.", "A reflectance is a flat surface's at normal incidence, and the colour is that of its mirror reflection in daylight. They and ε are means over polarisations. The film is free-standing and has that mean ε, and the sunlight is AM1.5G. The sphere is far smaller than the wavelength, and a value for a range is a mean over photon energy.", "The lowest plasmon is taken as the first energy at which ε₁ rises through zero with an ε₂ under 2, or under 5 if that zero is sharp. The strongest peak of energy loss can lie far higher. Over 8 eV ε₁ often grazes zero, so the plasmon can be many eV wide, and another zero could have counted. Its energy hasn't been tested against measurement."], "values": {"unscreened_plasma_energy_of_free_electrons_eV": 3.67, "least_unscreened_plasma_energy_over_polarisations_eV": 2.41, "polarisation_of_plasmon_and_onset": "across c", "lowest_plasmon_eV": 12.13, "interband_onset_eV": null, "reflectance_percent": {"450 nm": 48, "550 nm": 55, "633 nm": 58, "650 nm": 60}, "permittivity_at_633_nm": {"ε1": -5.7, "ε2": 12}, "interband_ε2": {"0.5 eV": 99, "0.75 eV": 50, "1 eV": 38, "1.25 eV": 29, "1.5 eV": 19, "2 eV": 12, "3 eV": 7.0, "5 eV": 5.6}, "plasmonic_quality_−ε1/ε2_at_633_nm": 0.49, "colour_CIELAB": {"L*": 79, "a*": 0, "b*": 7, "C*": 7}, "sunlight_absorbed_by_an_opaque_piece_percent": 37, "daylight_through_a_10_nm_film_percent": 37, "width_of_hyperbolic_range_eV": 0.0, "absorption_of_a_small_sphere_in_water_um2_per_um3": {"400 to 700 nm": 29, "700 to 1350 nm": 5.4}, "mean_interband_ε2_from_800_to_2500_nm": 43}, "structure": {"origin_choice": 2, "cell": {"a": 4.538, "c": 10.761}, "sites": [["Sr", "2c", 0.25, 0.25, 0.2449], ["Rh", "2a", 0.75, 0.25, 0], ["Rh", "2c", 0.25, 0.25, 0.6299], ["Sn", "2b", 0.75, 0.25, 0.5], ["Sn", "2c", 0.25, 0.25, 0.8752]], "relaxed_in": "r²SCAN", "starting_structure": "a calculated one from the Open Quantum Materials Database"}, "ground_state": {"method": "r²SCAN", "program": "dft", "energy_above_hull_meV_per_atom": 0, "magnetic_order": "none"}, "notes_on_the_results": {"notes": ["The free electrons' plasma energy is 3.67 eV (4.2 across c and 2.4 along c). The plasmon is given for light polarised across c, where the crystal conducts best. That polarisation's ε₁ first rises through zero at 3.78 eV, but with an ε₂ of 4.9 that is too damped to count as a plasmon. With such a loss a zero counts only if its width is under a fifth of its energy, and this one's width is 2.12 eV. The lowest zero that is sharp, or has little loss, is the plasmon at 12.13 eV.", "Up to 8 eV, the mean ε₂ of the transitions between bands has a local peak of 5.8 at 7.3 eV. For light polarised across c, the ε₂ of the transitions between bands is already over 1 at 0.3 eV, the lowest energy that is looked at, so no onset is given. A clear window, in which it stays under 1 just above the plasmon, is looked for only where the plasmon lies under 5 eV.", "At 633 nm, depending on the polarisation, it reflects 56% across c and 62% along c, a contrast of 6 points.", "The absorption of a small sphere of it in water has no strong, clear peak between 0.5 and 5 eV. The sphere's plasmon needs ε₁ near −3.5 and a small ε₂.", "From 5.04 eV to 5.62 eV, ε₁ is negative for one polarisation and positive for another, and that is the widest of several such stretches. But to count as hyperbolic it has to be larger in size than ε₂ in both, and no such range is 0.05 eV wide. Within that stretch it comes nearest at 5.32 eV, where ε is 1.6 + 6.1i across c and −0.66 + 5.6i along c."]}, "run_times": {"this_property": ["r²SCAN single point with independent-particle optics (10 atoms, 256 k-points, 128-point k-mesh for the optics, 169 bands, k·p interpolation between the k-points): 1.9 min on 4 vCPUs (AMD EPYC)."]}}